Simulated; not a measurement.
{"formula": "Zr3TiRh4", "space_group": "P4/mmm", "property": "relaxed structure and formation energy", "method": {"name": "r²SCAN", "program": "dft", "known_error": "On alloys and other crystals with few anions or none in our tests, it missed measured formation enthalpies by 0.05 eV per atom and volumes by 1.5% on average. Its competing phases and elements may have used any of our builds. Put on one zero, their energies agreed within 0.13 meV per atom in nine of ten, but about one magnetic run in fifty ended in another state."}, "notes": ["The hull is built from a list of measured and predicted phases of these elements, in the same method. Most of those were relaxed by a learned potential and then loosely by DFT, which in a few left the potential's cell as it was.", "In our tests the cohesive energies of 22 transition metals missed by 0.4 eV per atom on average, and a compound carries its elements' errors in proportion.", "The states at the Fermi level are averaged over about 0.1 eV.", "A label such as Zr1 counts that element's sites, in the structure's order.", "The formation energy is relative to ω-Zr (lower in r²SCAN than its usual form), ω-Ti (lower in r²SCAN than its usual form) and fcc Rh.", "Our list of phases has no other structure of this formula, so none was compared."], "values": {"formation_energy_eV_per_atom": -0.782, "energy_above_hull_meV_per_atom": 96, "cohesive_energy_eV_per_atom": 6.22, "band_gap_eV": 0.0, "states_at_fermi_level_per_eV_per_atom": 1.2, "unenhanced_sommerfeld_coefficient_mJ_per_K2_per_mol_of_atoms": 2.82, "density_g_per_cm3": 9.04, "volume_Å3_per_atom": 16.84, "magnetic_order": "none", "dimensions_of_bonding": 3, "is_polar": false, "nearest_neighbours_Å": {"Ti–Rh": 2.65, "Zr–Rh": 2.8}, "neighbours": {"Zr1": "8 Rh at 2.80 Å and 6 Zr (4 at 3.10 and 2 at 3.61 Å)", "Zr2": "8 Rh (4 at 2.88 and 4 at 2.92 Å), 5 Zr (4 at 3.10 and 1 at 3.61 Å) and 1 Ti at 3.42 Å", "Ti": "8 Rh at 2.65 Å, 4 Ti at 3.10 Å and 2 Zr at 3.42 Å", "Rh1": "8 Zr (4 at 2.80 and 4 at 2.88 Å) and 4 Rh at 3.10 Å", "Rh2": "4 Ti at 2.65 Å, 4 Zr at 2.92 Å and 5 Rh (1 at 2.98 and 4 at 3.10 Å)"}, "lowest_mixture_of_other_formulas": [{"formula": "Zr2TiRh3", "space_group": "Immm", "share_of_atoms": 0.75, "formation_energy_eV_per_atom": -0.881, "structure_is_from": "Alexandria"}, {"formula": "ZrRh", "space_group": "Pnma", "share_of_atoms": 0.25, "formation_energy_eV_per_atom": -0.871, "structure_is_from": "the Materials Project"}], "energy_above_that_mixture_meV_per_atom": 96}, "structure": {"cell": {"a": 3.098, "c": 14.041}, "sites": [["Zr", "1a", 0, 0, 0], ["Zr", "2g", 0, 0, 0.2568], ["Ti", "1b", 0, 0, 0.5], ["Rh", "2h", 0.5, 0.5, 0.1239], ["Rh", "2h", 0.5, 0.5, 0.3938]], "relaxed_in": "r²SCAN", "before_relaxation": {"source": "a calculated one from the Alexandria database", "space_group": "P4/mmm", "cell": {"a": 3.242, "c": 13.12}, "sites": [["Zr", "1a", 0, 0, 0], ["Zr", "2g", 0, 0, 0.257], ["Ti", "1b", 0, 0, 0.5], ["Rh", "2h", 0.5, 0.5, 0.1291], ["Rh", "2h", 0.5, 0.5, 0.3887]]}}, "notes_on_the_results": {"notes": ["DFT reaches this structure both by itself and after a learned potential has taken the relaxation's first steps. No distortion of lower symmetry was looked for, except any that an order of spins or orbitals brings, so the crystal may be unstable against one.", "No lower state came from starting with parallel or opposed spins. The first, coarse run had moments, which died in the relaxation."]}, "run_times": {"relaxation_and_ground_state": ["The learned potential PET-MAD, first guess at the structure, which DFT may not use (8 atoms): 43 s on 4 vCPUs (Intel Xeon).", "r²SCAN single point, 21 runs: from 7 s (8 atoms, 256 k-points, light settings) to 37 s (16 atoms, 128 k-points, spin-polarised, light settings) on 4 vCPUs (AMD EPYC), summing to 7.2 min.", "r²SCAN single point (16 atoms, 128 k-points, spin-polarised, light settings): 12 s on 16 vCPUs (AMD EPYC).", "r²SCAN relaxation, 3 runs (8 atoms): from 10 s (288 k-points, spin-polarised, 7 steps) to 13 s (676 k-points, 7 steps) on 16 vCPUs (AMD EPYC), summing to 36 s.", "r²SCAN relaxation, 3 runs (8 atoms): from 11 s (98 k-points, 5 steps) to 25 s (256 k-points, 11 steps) on 4 vCPUs (AMD EPYC), summing to 53 s.", "r²SCAN single point with band energies (8 atoms, 324 k-points, bands at 169 k-points): 22 s on 4 vCPUs (AMD EPYC).", "Together these used 50 vCPU-minutes."]}}